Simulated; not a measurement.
{"formula": "ZrTiTe4", "space_group": "P2/m", "property": "plasma frequency and Fermi velocity", "method": {"name": "r²SCAN+rVV10", "program": "The DFT code and BoltzTraP2 26.3.1", "known_error": "In our tests on 28 metals, its plasma frequencies missed the measured ones by 13% in the median and were mostly too high, most of all in the magnets Fe and FeSn, at 1.7 and 2.6 times the measured."}, "notes": ["BoltzTraP2 interpolated the bands from 2358 irreducible k-points. The sums over the Fermi surface are at 300 K, without spin–orbit coupling. The plasma frequency is Drude's, unscreened. All electrons are taken to have one mean free path λ, which isn't calculated. Correlations that make electrons heavier are left out."], "caution": "Some of these results are doubtful; see the notes after them.", "values": {"plasma_frequency_eV": 2.14, "rms_fermi_velocity_1e5_m_per_s": 3.87, "resistivity_times_mean_free_path_1e-16_ohm_m2": 45.1, "lowest_plasma_frequency_eV": 1.58, "highest_plasma_frequency_eV": 2.47, "resistivity_times_mean_free_path_along_best_axis_1e-16_ohm_m2": 33.6, "resistivity_times_mean_free_path_along_worst_axis_1e-16_ohm_m2": 79.3}, "structure": {"cell": {"a": 6.744, "b": 3.889, "c": 6.658, "beta": 90.04}, "sites": [["Zr", "1a", 0, 0, 0], ["Ti", "1e", 0.5, 0.5, 0], ["Te", "2m", 0.344, 0, 0.2556], ["Te", "2n", 0.1768, 0.5, 0.735]], "relaxed_in": "r²SCAN+rVV10", "starting_structure": "a calculated one from the Materials Project"}, "ground_state": {"method": "r²SCAN+rVV10", "program": "dft", "energy_above_hull_meV_per_atom": 15, "magnetic_order": "none"}, "notes_on_the_results": {"notes": ["The plasma frequency is 2.47 eV along a, 2.25 along b and 1.58 along c, with a root mean square of 2.14.", "The resistivity times λ is 33.6 × 10⁻¹⁶ Ω m² along a, 41.5 along b and 79.3 along c, with a harmonic mean of 45.1.", "A check of the slopes at some points suggests that the interpolation makes the plasma frequency about 5% too low."]}, "run_times": {"this_property": ["r²SCAN+rVV10 single point with band energies, 7 runs (6 atoms, 240 k-points): from 12 s (bands at 117 k-points) to 64 s (bands at 2,358 k-points) on 16 vCPUs, summing to 2.7 min.", "BoltzTraP2, band interpolation and Boltzmann transport, 4 runs (6 atoms, 6 bands): from 6 s (117 irreducible k-points) to 33 s (2,358 irreducible k-points) on 4 vCPUs (AMD EPYC), summing to 51 s.", "Together these used 47 vCPU-minutes."]}}